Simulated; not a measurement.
{"formula": "Ba2NbO4", "space_group": "Pnma", "property": "electric field gradients and quadrupole couplings", "method": {"name": "r²SCAN", "program": "dft", "known_error": "In our tests on 74 crystals, none a known magnet or with a U, 83 quadrupole couplings lay typically 10% from the measured ones, but small ones can be far off, and in four salts with nearly degenerate d orbitals Fe's Mössbauer splittings were mostly 1.6 to 3 times too large."}, "notes": ["The gradients are for atoms at rest. Vzz is the tensor's principal value of largest size. A coupling is the size of eQVzz/h, for the isotope's tabulated quadrupole moment Q (Stone, IAEA, INDC(NDS)-0833, 2021). A site's number counts its element's sites in the structure's order.", "The gradients are those of the magnetic state, whose order, uneven filling of the orbitals or slight distortion can give a site a gradient or an asymmetry that the structure's symmetry forbids. Where it makes a site's atoms differ, the largest is given. An NQR line leaves out the hyperfine field of that order, which would split it.", "The remaining notes are on the crystal's structure and ground state.", "Without a U, r²SCAN can turn an insulating oxide or halide with moments into a metal.", "r²SCAN can give a metal moments that are too large, or that the real one lacks, and can choose the wrong order."], "caution": "The crystal's structure or ground state is in some doubt; see the notes after the results.", "values": {"sites": {"Ba1": {"Vzz_1e21_V_per_m2": 10.1, "asymmetry": 0.74, "isotope": "137Ba", "quadrupole_coupling_size_MHz": 57.4, "highest_NQR_line_MHz": 31.2}, "Ba2": {"Vzz_1e21_V_per_m2": -6.99, "asymmetry": 0.61, "isotope": "137Ba", "quadrupole_coupling_size_MHz": 39.9, "highest_NQR_line_MHz": 21.1}, "Nb": {"Vzz_1e21_V_per_m2": -15.5, "asymmetry": 0.52, "Vzz_axis": "at 86° to its shortest bond (to O)", "isotope": "93Nb", "quadrupole_coupling_size_MHz": 120, "highest_NQR_line_MHz": 19.5}, "O1": {"Vzz_1e21_V_per_m2": -2.83, "asymmetry": 0.53, "isotope": "17O", "quadrupole_coupling_size_MHz": 1.75, "highest_NQR_line_MHz": 0.501}, "O2": {"Vzz_1e21_V_per_m2": -2.68, "asymmetry": 0.25, "isotope": "17O", "quadrupole_coupling_size_MHz": 1.66, "highest_NQR_line_MHz": 0.492}, "O3": {"Vzz_1e21_V_per_m2": 1.05, "asymmetry": 0.13, "isotope": "17O", "quadrupole_coupling_size_MHz": 0.649, "highest_NQR_line_MHz": 0.194}}}, "structure": {"cell": {"a": 7.51, "b": 5.988, "c": 11.454}, "sites": [["Ba", "4c", 0.0223, 0.25, 0.2242], ["Ba", "4c", 0.3234, 0.25, 0.9131], ["Nb", "4c", 0.3025, 0.25, 0.5728], ["O", "4c", 0.2411, 0.25, 0.407], ["O", "4c", 0.4924, 0.25, 0.6832], ["O", "8d", 0.1817, 0.5104, 0.6139]], "relaxed_in": "r²SCAN", "starting_structure": "a guess, made by putting other elements into another crystal's structure, and relaxing or resizing it with learned potentials"}, "ground_state": {"method": "r²SCAN", "program": "dft", "energy_above_hull_meV_per_atom": 100, "magnetic_order": "ferromagnetic", "kind_of_order_is_decided_in_this_method": false}, "notes_on_the_results": {"notes": ["By Löwdin's projections, Nb's d orbitals hold 3.32 electrons, and dxy + dx²−y² − (dxz + dyz)/2 − dz² is +0.05, with z along the axis of Vzz. These counts move charge from anions to cations, so they compare only between sites with like neighbours, and to about 0.03 electron. A positive imbalance makes Vzz more positive, but uneven p orbitals, which aren't counted, often outweigh it.", "At Ba1, Ba2, O1, O2 and O3, a coarser mesh of k-points may change the gradient by up to a quarter, or by 0.04 × 10²¹ V/m² where it is small.", "The remaining notes are on the crystal's structure and ground state.", "The crystal's relaxation began in space group P2_1/c with 28 atoms in the primitive cell, and ended within 0.03 Å of the higher symmetry of space group Pnma.", "Another structure of this formula, one from Alexandria in space group I4/mmm, lies 94 meV per atom below the crystal.", "The magnetic order is undecided, since a rougher run with opposed spins, which are slight within the atomic spheres, ended near or below parallel spins and wasn't followed up.", "The ground state's Fermi level lies about 1.7 eV above a gap of about 2.2 eV, with 4 electrons between them for every 28 atoms."]}, "run_times": {"this_property": ["r²SCAN single point with electric field gradients, 2 runs (28 atoms, spin-polarised): 1.7 min (210 k-points) and 1.7 min (108 k-points) on 16 vCPUs (AMD EPYC).", "r²SCAN single point (28 atoms, 180 k-points, spin-polarised): 2.1 min on 16 vCPUs (AMD EPYC).", "Together these used 86 vCPU-minutes."]}}